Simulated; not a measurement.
{"formula": "AgP15", "space_group": "P-1", "property": "effective masses", "method": {"name": "r²SCAN+rVV10 without spin–orbit coupling or phonons, as the bare bands' conductivity masses, averaged over each edge's carriers at 300 K", "program": "The DFT code and BoltzTraP2 26.3.1", "known_error": "In our tests against HSE06 with spin–orbit coupling, r²SCAN's mean masses were 8% off for the electrons of 12 semiconductors and 13% off for the holes of nine, which were mostly too light."}, "notes": ["A carrier's mass is the harmonic mean over directions.", "The distance to the next band is the least at one k-point, among the states within 0.1 eV of the edge.", "Coordinates of k are in the reciprocal axes of the conventional cell.", "The remaining notes are on the crystal's structure and ground state.", "A crystal with this formula and space group has been made, but this one began from another, predicted structure, and needn't have the same arrangement of atoms.", "The gap in r²SCAN+rVV10 is typically 20 to 30% too narrow, by our tests."], "caution": "The crystal's structure or ground state is in some doubt; see the notes after the results.", "values": {"electron_mass_mₑ": 0.9, "electron_masses_by_direction_mₑ": {"at 18° from [1−10]": 0.61, "at 17° from [11−1]": 0.9, "at 24° from [111]": 1.7}, "electron_mass_within_layers_mₑ": 0.85, "electron_density_of_states_mass_mₑ": 1.0, "effective_density_of_conduction_states_at_300_K_per_cm3": 2.5e+19, "conduction_bottom_at": "zone-boundary point k = (0.5, −0.5, 0)", "distance_to_the_next_conduction_band_eV": 0.12, "hole_mass_mₑ": 0.83, "hole_masses_by_direction_mₑ": {"at 24° from [11−1]": 0.45, "at 10° from [011]": 0.79, "at 21° from [1−11]": 7.5}, "hole_mass_within_layers_mₑ": 0.77, "hole_density_of_states_mass_mₑ": 1.9, "effective_density_of_valence_states_at_300_K_per_cm3": 6.5e+19, "valence_top_at": "near k = (0.03, 0.33, 0.35)", "distance_to_the_next_valence_band_eV": 0.21}, "structure": {"cell": {"a": 6.986, "b": 8.995, "c": 11.191, "alpha": 100.17, "beta": 99.13, "gamma": 106.04}, "sites": [["Ag", "2i", 0.1679, 0.2753, 0.5007], ["P", "2i", 0.0568, 0.4526, 0.2276], ["P", "2i", 0.0398, 0.8372, 0.3475], ["P", "2i", 0.1099, 0.2362, 0.8539], ["P", "2i", 0.1206, 0.6518, 0.6434], ["P", "2i", 0.1682, 0.8271, 0.0722], ["P", "2i", 0.1813, 0.4949, 0.9027], ["P", "2i", 0.1966, 0.0772, 0.1479], ["P", "2i", 0.2447, 0.6856, 0.3464], ["P", "2i", 0.2684, 0.0797, 0.3506], ["P", "2i", 0.2797, 0.8824, 0.7757], ["P", "2i", 0.3668, 0.5487, 0.6286], ["P", "2i", 0.4112, 0.7758, 0.2101], ["P", "2i", 0.4591, 0.5674, 0.8263], ["P", "2i", 0.4489, -0.0021, 0.651], ["P", "2i", 0.4857, 0.1769, 0.095]], "relaxed_in": "r²SCAN+rVV10", "starting_structure": "a calculated one from the Alexandria database"}, "ground_state": {"method": "r²SCAN+rVV10", "program": "dft", "energy_above_hull_meV_per_atom": 6, "magnetic_order": "none"}, "notes_on_the_results": {"notes": ["The remaining notes are on the crystal's structure and ground state.", "The crystal's relaxation moved far from the starting structure."]}, "run_times": {"this_property": ["r²SCAN+rVV10 single point with band energies, 6 runs (32 atoms, 18 k-points): from 9 s (bands at 1 k-point) to 55 s (bands at 320 k-points) on 16 vCPUs (AMD EPYC), summing to 3.7 min.", "BoltzTraP2, band interpolation and Boltzmann transport (32 atoms, 7 bands, 546 irreducible k-points): 5 s on 4 vCPUs (Intel Xeon).", "Together these used 59 vCPU-minutes."]}}